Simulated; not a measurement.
{"formula": "Rb4SnSiS6", "space_group": "Cm", "property": "relaxed structure and formation energy", "method": {"name": "r²SCAN+rVV10", "program": "dft"}, "notes": ["A learned potential took the relaxation's first steps, and DFT finished it. No distortion of lower symmetry was looked for, except any that an order of spins or orbitals brings, so the crystal may be unstable against one.", "The values with spin–orbit coupling rest on a further run, with no atom moved. All the others leave it out.", "The hull is built from a list of measured and predicted phases of these elements, in the same method. Most of those were relaxed by a learned potential and then loosely by DFT, which in a few left the potential's cell as it was.", "A label such as Rb1 counts that element's sites, in the structure's order.", "Our list of phases has no other structure of this formula, so none was compared.", "The gap in r²SCAN+rVV10 is typically 20 to 30% too narrow, by our tests."], "values": {"formation_energy_eV_per_atom": -1.212, "energy_above_hull_meV_per_atom": 7, "cohesive_energy_eV_per_atom": 3.72, "band_gap_eV": 2.76, "gap_is_direct": true, "least_direct_gap_eV": 2.76, "density_g_per_cm3": 3.07, "volume_Å3_per_atom": 30.72, "magnetic_order": "none", "formation_energy_with_spin_orbit_eV_per_atom": -1.212, "band_gap_with_spin_orbit_eV": 2.76, "least_direct_gap_with_spin_orbit_eV": 2.76, "dimensions_of_bonding": 3, "is_polar": true, "nearest_neighbours_Å": {"Si–S": 2.08, "Sn–S": 2.33, "Rb–S": 3.2}, "neighbours": {"Rb1 and Rb2": "7 S at 3.20 to 3.59 Å", "Rb3": "9 S (5 at 3.34 to 3.59 and 4 at 4.09 to 4.15 Å)", "Rb4": "7 S at 3.29 to 3.71 Å [2 more S at 4.33 Å]", "Sn": "4 S (2 at 2.33 and 2 at 2.46 Å) [SnS₄ tetrahedron, angles 88 to 119°]", "Si": "4 S (2 at 2.08 and 2 at 2.22 Å) [SiS₄ tetrahedron, angles 100 to 118°]", "S1 and S2": "1 Si at 2.08 Å and 5 Rb at 3.27 to 3.59 Å", "S3 and S4": "1 Sn at 2.33 Å and 5 Rb at 3.20 to 3.47 Å", "S5": "1 Si at 2.22 Å, 1 Sn at 2.46 Å (Si–S–Sn 86°) and 5 Rb at 3.41 to 4.15 Å"}, "shortest_distances_of_other_pairs_Å": {"Sn–Si": 3.19, "Rb–Si": 3.82, "Rb–Sn": 3.91}, "lowest_mixture_of_other_formulas": [{"formula": "Rb2SiS3", "space_group": "C2/m", "share_of_atoms": 0.5, "formation_energy_eV_per_atom": -1.32, "structure_is_from": "the Materials Project"}, {"formula": "Rb2SnS3", "space_group": "P-1", "share_of_atoms": 0.5, "formation_energy_eV_per_atom": -1.118, "structure_is_by_analogy": true}], "energy_above_that_mixture_meV_per_atom": 7}, "structure": {"cell": {"a": 13.511, "b": 6.888, "c": 9.667, "beta": 124.96}, "sites": [["Rb", "2a", 0, 0, 0], ["Rb", "2a", 0.1645, 0, 0.729], ["Rb", "2a", 0.3907, 0, 0.5476], ["Rb", "2a", 0.77, 0, 0.1758], ["Sn", "2a", 0.6974, 0, 0.5484], ["Si", "2a", 0.4544, 0, 0.1757], ["S", "2a", 0.2855, 0, 0.135], ["S", "2a", 0.4619, 0, 0.9668], ["S", "2a", 0.6924, 0, 0.7853], ["S", "2a", 0.8842, 0, 0.5864], ["S", "4b", 0.0605, 0.253, 0.3433]], "relaxed_in": "r²SCAN+rVV10", "before_relaxation": {"source": "a calculated one from the Open Quantum Materials Database", "space_group": "P1", "cell": {"a": 6.955, "b": 7.698, "c": 8.808, "alpha": 73.51, "beta": 68.09, "gamma": 63.89}, "sites": [["Rb", "1a", 0, 0, 0], ["Rb", "1a", 0.1615, 0.4025, 0.2606], ["Rb", "1a", 0.4036, 0.764, 0.4375], ["Rb", "1a", 0.7593, 0.6465, 0.8094], ["Sn", "1a", 0.4636, 0.2527, 0.809], ["Si", "1a", 0.7104, 0.1382, 0.4411], ["S", "1a", 0.2666, 0.5834, 0.8477], ["S", "1a", 0.3657, 0.1702, 0.6018], ["S", "1a", 0.4753, 0.0101, 0.0417], ["S", "1a", 0.6988, 0.3557, 0.2351], ["S", "1a", 0.8404, 0.1994, 0.6087], ["S", "1a", 0.8862, 0.8455, 0.4014]]}}, "notes_on_the_results": {"notes": ["The crystal's relaxation began in space group P1 with 12 atoms in the primitive cell, and ended within 0.03 Å of the higher symmetry of space group Cm.", "Through its 4 S, Sn shares an edge with 1 Si. Through its 4 S, Si shares an edge with 1 Sn. That count leaves out Rb.", "The formation energy is relative to bcc Rb, grey Sn, diamond Si and orthorhombic S₈.", "No moments survive from a start with parallel spins.", "The band gap is direct, at Γ."], "on_the_method": {"known_error": "On compounds with a large volume per atom in our tests, it missed measured formation enthalpies by 0.06 eV per atom and volumes by 1.7% on average. Its competing phases and elements may have used any of our builds. Put on one zero, their energies agreed within 0.13 meV per atom in nine of ten, but about one magnetic run in fifty ended in another state."}}, "run_times": {"relaxation_and_ground_state": ["The learned potential PET-MAD, first guess at the structure, which DFT may not use (12 atoms): 23 s on 4 vCPUs (AMD EPYC).", "r²SCAN+rVV10 single point (12 atoms, 36 k-points, spin-polarised): 10 s on 16 vCPUs (AMD EPYC).", "r²SCAN+rVV10 single point (12 atoms, 18 k-points): 12 s on 4 vCPUs (Intel Xeon).", "r²SCAN+rVV10 relaxation, 3 runs (12 atoms): from 8 s (36 k-points, 4 steps) to 20 s (36 k-points, 9 steps) on 16 vCPUs (AMD EPYC), summing to 38 s.", "r²SCAN+rVV10 single point with band energies (12 atoms, 36 k-points, bands at 130 k-points): 17 s on 16 vCPUs (AMD EPYC).", "r²SCAN+rVV10 single point with band energies (12 atoms, 36 k-points, bands at 7 k-points): 22 s on 4 vCPUs (Intel Xeon).", "r²SCAN+rVV10+SOC single point with band energies (12 atoms, 18 k-points, bands at 13 k-points): 11 s on 16 vCPUs (AMD EPYC).", "Together these used 24 vCPU-minutes."]}}